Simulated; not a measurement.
{"formula": "Ca2LaPt", "space_group": "Cmcm", "property": "Bader charges", "method": {"name": "r²SCAN, with Bader's analysis of the density", "program": "our DFT code", "known_error": "In our tests on over 100 crystals, our DFT code's and VASP's mean charges of an element differed by 0.01 e in the median, and by about 0.3 e at most, in perchlorates, where our DFT code's match a calculation with all the electrons."}, "notes": ["A Bader charge is not an oxidation state: in a salt it's usually smaller, and in an alloy it also counts how the atoms share the space.", "Our own script averages the atoms' charges, and gives any maximum of the density on a bond between two like atoms of a non-metal or metalloid to those atoms.", "Electrons between the atoms, as in an electride, count as an atom's unless the density has a maximum there.", "The values leave out spin–orbit coupling."], "caution": "The crystal's structure or ground state is in some doubt; see the notes after the results.", "structure": {"cell": {"a": 4.007, "b": 13.044, "c": 9.831}, "sites": [["Ca", "8f", 0, 0.1487, 0.0712], ["La", "4c", 0, 0.4184, 0.25], ["Pt", "4c", 0, 0.764, 0.25]], "relaxed_in": "r²SCAN", "starting_structure": "a calculated one from the Alexandria database"}, "values": {"mean_charges_e": {"Ca": 1.17, "La": 0.2, "Pt": -2.54}, "mean_basin_volumes_Å3": {"Ca": 18.8, "La": 46.1, "Pt": 44.9}}, "ground_state": {"method": "r²SCAN", "program": "our DFT code", "energy_above_hull_meV_per_atom": 40, "magnetic_order": "ferromagnetic", "kind_of_order_is_decided_in_this_method": false}, "notes_on_the_results": {"notes": ["The remaining notes are on the crystal's structure and ground state.", "The magnetic order is undecided, since a rougher run with opposed spins, which are slight within the atomic spheres, ended near or below parallel spins and wasn't followed up. DFT often gives a metal weak moments that the real one lacks, so this one's may not be real."]}, "run_times": {"this_property": ["Our DFT code, r²SCAN single point with Bader charges, 2 runs (8 atoms, 384 k-points, spin-polarised): 31 s to 2.6 min each on 16 vCPUs."]}}